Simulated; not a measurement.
{"formula": "Sr3Ca3As4P2", "space_group": "P-62m", "property": "effective masses", "method": {"name": "r²SCAN+rVV10 without spin–orbit coupling or phonons, as the bare bands' conductivity masses, averaged over each edge's carriers at 300 K", "program": "The DFT code and BoltzTraP2 26.3.1"}, "notes": ["A carrier's mass is the harmonic mean over directions.", "The distance to the next band is the least at one k-point, among the states within 0.1 eV of the edge.", "Spin–orbit coupling splits a degenerate valence top, and can make the holes' density-of-states mass lighter."], "caution": "Some of these results are doubtful; see the notes after them.", "values": {"electron_mass_mₑ": 0.25, "electron_masses_by_direction_mₑ": {"in the ab plane": 1.6, "along c": 0.091}, "electron_density_of_states_mass_mₑ": 0.57, "effective_density_of_conduction_states_at_300_K_per_cm3": 1.1e+19, "conduction_bottom_at": "A", "distance_to_the_next_conduction_band_eV": 0.25, "hole_mass_mₑ": 0.58, "hole_masses_by_direction_mₑ": {"in the ab plane": 0.72, "along c": 0.42}, "hole_density_of_states_mass_mₑ": 0.91, "effective_density_of_valence_states_at_300_K_per_cm3": 2.2e+19, "valence_top_at": "Γ", "distance_to_the_next_valence_band_eV": 0.0}, "structure": {"cell": {"a": 7.951, "c": 6.034}, "sites": [["Sr", "3f", 0.3527, 0, 0], ["Ca", "3g", 0.6948, 0, 0.5], ["As", "4h", "1/3", "2/3", 0.2945], ["P", "2e", 0, 0, 0.1931]], "relaxed_in": "r²SCAN+rVV10", "starting_structure": "a calculated one from the Open Quantum Materials Database"}, "ground_state": {"method": "r²SCAN+rVV10", "program": "dft", "energy_above_hull_meV_per_atom": 18, "magnetic_order": "none"}, "notes_on_the_results": {"notes": ["Two bands meet at the valence top.", "The gap of these bands, 0.39 eV, is well under HSE06's with spin–orbit coupling, 0.67, so a light band's mass is probably too light.", "The remaining notes are on the crystal's structure and ground state.", "In r²SCAN+rVV10, a gap as narrow as this crystal's is often half the real one, or less."], "on_the_method": {"known_error": "These bands' gap is far from HSE06's, which our tests don't cover, and a light band's mass can then be off by a factor of two or more."}}, "run_times": {"this_property": ["r²SCAN+rVV10 single point with band energies (12 atoms, 80 k-points, bands at 24 k-points): 25 s on 4 vCPUs (AMD EPYC).", "r²SCAN+rVV10 single point with band energies, 5 runs (12 atoms, 80 k-points): from 21 s (bands at 131 k-points) to 28 s (bands at 320 k-points) on 16 vCPUs (AMD EPYC), summing to 2.0 min.", "BoltzTraP2, band interpolation and Boltzmann transport (12 atoms, 5 bands, 543 irreducible k-points): 12 s on 4 vCPUs (Intel Xeon).", "Together these used 34 vCPU-minutes."]}}